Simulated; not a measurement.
{"formula": "SrBiBSe4", "space_group": "C2/m", "property": "relaxed structure and formation energy", "method": {"name": "r²SCAN+rVV10", "program": "dft", "known_error": "On layered crystals in our tests, it missed measured formation enthalpies by 0.08 eV per atom and volumes by 1.9% on average. Its competing phases and elements may have used any of our builds. Put on one zero, their energies agreed within 0.13 meV per atom in nine of ten, but about one magnetic run in fifty ended in another state."}, "notes": ["A learned potential took the relaxation's first steps, and DFT finished it. No distortion of lower symmetry was looked for, except any that an order of spins or orbitals brings, so the crystal may be unstable against one.", "The values with spin–orbit coupling rest on a further run, with no atom moved. All the others leave it out. In our tests on four compounds of Pb, formation energies lay 0.12 eV per atom below measured enthalpies on average without the coupling, and 0.03 below with it.", "The hull is built from a list of measured and predicted phases of these elements, in the same method. Most of those were relaxed by a learned potential and then loosely by DFT, which in a few left the potential's cell as it was.", "Without spin–orbit coupling, which lowers free atoms of Tl, Pb, Bi and Po, the cohesive energy is too high.", "A label such as Se1 counts that element's sites, in the structure's order.", "Our list of phases has no other structure of this formula, so none was compared.", "Without spin–orbit coupling, the gap in r²SCAN+rVV10 of a compound of Pb, Bi or Po can be far wider than the real one, as it is in PbTe and Bi₂Te₃.", "With spin–orbit coupling a gap in r²SCAN+rVV10 is usually too narrow, so it needn't be nearer the real one than the gap without."], "structure": {"cell": {"a": 14.789, "b": 6.506, "c": 7.925, "beta": 102.87}, "sites": [["Sr", "4i", 0.1856, 0, 0.1725], ["Bi", "4i", 0.4595, 0, 0.2438], ["B", "4i", 0.1053, 0, 0.6549], ["Se", "4i", 0.03, 0, 0.8238], ["Se", "4i", 0.3375, 0, 0.9397], ["Se", "8j", 0.1428, 0.2561, 0.5686]], "relaxed_in": "r²SCAN+rVV10", "before_relaxation": {"source": "a calculated one from the Open Quantum Materials Database", "space_group": "C2/m", "cell": {"a": 14.765, "b": 6.566, "c": 8.446, "beta": 103.87}, "sites": [["Sr", "4i", 0.1874, 0, 0.147], ["Bi", "4i", 0.4609, 0, 0.2436], ["B", "4i", 0.1048, 0, 0.6693], ["Se", "4i", 0.0249, 0, 0.8215], ["Se", "4i", 0.341, 0, 0.9462], ["Se", "8j", 0.145, 0.2554, 0.5909]]}}, "values": {"formation_energy_eV_per_atom": -0.857, "energy_above_hull_meV_per_atom": 61, "cohesive_energy_eV_per_atom": 3.94, "band_gap_eV": 1.39, "gap_is_direct": false, "least_direct_gap_eV": 1.58, "density_g_per_cm3": 5.57, "volume_Å3_per_atom": 26.55, "magnetic_order": "none", "formation_energy_with_spin_orbit_eV_per_atom": -0.825, "band_gap_with_spin_orbit_eV": 1.13, "least_direct_gap_with_spin_orbit_eV": 1.37, "dimensions_of_bonding": 2, "is_polar": false, "nearest_neighbours_Å": {"B–Se": 1.92, "Bi–Se": 2.67, "Sr–Se": 3.18}, "neighbours": {"Sr": "9 Se at 3.18 to 3.73 Å", "Bi": "5 Se (1 at 2.67, 2 at 2.83 and 2 at 3.31 Å) [3 more Se at 3.62 to 3.66 Å]", "B": "3 Se (1 at 1.92 and 2 at 1.93 Å)", "Se1": "1 B at 1.92 Å, 2 Sr at 3.18 and 3.20 Å and 2 Bi at 3.31 Å", "Se2": "1 Bi at 2.67 Å and 3 Sr (1 at 3.21 and 2 at 3.37 Å)", "Se3": "1 B at 1.93 Å, 1 Bi at 2.83 Å (B–Se–Bi 94°) and 2 Sr at 3.29 and 3.73 Å"}, "shortest_distances_of_other_pairs_Å": {"Bi–B": 3.53, "Sr–Bi": 3.96, "Bi–Bi": 3.97, "Sr–B": 4.01}, "lowest_mixture_of_other_formulas": [{"formula": "SrBiSe3", "space_group": "P2_12_12_1", "share_of_atoms": 0.714, "formation_energy_eV_per_atom": -1.191, "structure_is_from": "the Materials Project"}, {"formula": "BSe", "space_group": "C2/m", "share_of_atoms": 0.286, "formation_energy_eV_per_atom": -0.238, "structure_is_from": "our own calculations"}], "energy_above_that_mixture_meV_per_atom": 61}, "notes_on_the_results": {"notes": ["Through its 9 Se, Sr shares a face with 1 Bi, edges with 5 Sr, 2 Bi and 1 B, and corners with 2 Sr, 4 Bi and 4 B. Through its 5 Se, Bi shares a face with 1 Sr, edges with 2 Sr and 2 B, and corners with 4 Sr and 2 Bi (Bi–Se–Bi 159°). Through its 3 Se, B shares edges with 1 Sr and 2 Bi, and corners with 4 Sr.", "The strongest bonds, judged by their lengths, form layers, and the shortest contact between those is B–B at 3.51 Å.", "The formation energy is relative to fcc Sr (ferromagnetic in r²SCAN+rVV10, unlike the real metal; the moments lower that metal by about 8 meV per Sr atom), rhombohedral Bi, α-rhombohedral B and trigonal Se.", "No moments survive from a start with parallel spins.", "The band gap is indirect, from the zone-boundary point k = (1, 0, 0) to a point near k = (0.63, 0.49, −0.34). The least direct gap lies at the zone-boundary point k = (1, 0, 0). Here k is in the reciprocal axes of the conventional cell."]}, "run_times": {"relaxation_and_ground_state": ["The learned potential PET-MAD, first guess at the structure, which DFT may not use (14 atoms): 13 s on 4 vCPUs (AMD EPYC).", "r²SCAN+rVV10 single point, 2 runs (14 atoms): 9 s (18 k-points) and 28 s (30 k-points, spin-polarised) on 4 vCPUs (AMD EPYC).", "r²SCAN+rVV10 relaxation, 3 runs (14 atoms): from 8 s (30 k-points, 2 steps) to 19 s (30 k-points, 12 steps) on 16 vCPUs (AMD EPYC), summing to 38 s.", "r²SCAN+rVV10 single point with band energies, 2 runs (14 atoms, 30 k-points): 11 s (bands at 57 k-points) and 12 s (bands at 79 k-points) on 16 vCPUs (AMD EPYC).", "r²SCAN+rVV10+SOC single point with band energies, 2 runs (14 atoms, 18 k-points): 14 s (bands at 11 k-points) and 19 s (with a search for the band edges over many further k-points) on 16 vCPUs (AMD EPYC).", "Together these used 28 vCPU-minutes."]}}